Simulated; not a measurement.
{"formula": "SrLa2Mg", "space_group": "P4mm", "property": "optical response and colour of a metal", "method": {"name": "r²SCAN", "program": "dft", "known_error": "In our tests on 21 metals, its reflectance near 633 nm missed the measured one by 4 percentage points in the median, but by 19 to 28 in copper, TiN and AuAl₂, and in an earlier test by 38 in VN."}, "notes": ["The spectrum is that of independent particles, without local fields or spin–orbit coupling. The free electrons' damping isn't calculated, but taken as 0.1 eV. The transitions between bands are smeared by 0.1 eV, and their lifetimes, which would smooth peaks and dips, are left out.", "A reflectance is a flat surface's at normal incidence, and the colour is that of its mirror reflection in daylight. They and ε are means over polarisations. The film is free-standing and has that mean ε, and the sunlight is AM1.5G. The sphere is far smaller than the wavelength, and a value for a range is a mean over photon energy.", "These are the figures of the magnetic order that is given, and can change much with that order. The plasma energy and colour can be far off if the moments are false. r²SCAN misplaces the f levels of La, so the transitions from or to them are unreliable.", "The lowest plasmon is taken as the first energy at which ε₁ rises through zero with an ε₂ under 2, or under 5 if that zero is sharp. The strongest peak of energy loss can lie far higher. Over 8 eV ε₁ often grazes zero, so the plasmon can be many eV wide, and another zero could have counted. Its energy hasn't been tested against measurement.", "The remaining notes are on the crystal's structure and ground state.", "r²SCAN can give a metal moments that are too large, or that the real one lacks, and can choose the wrong order."], "caution": "The crystal's structure or ground state is in some doubt; see the notes after the results.", "values": {"unscreened_plasma_energy_of_free_electrons_eV": 2.71, "polarisation_of_plasmon_and_onset": "none, as they are those of the mean ε", "lowest_plasmon_eV": 9.37, "interband_onset_eV": null, "reflectance_percent": {"450 nm": 63, "550 nm": 64, "633 nm": 65, "650 nm": 65}, "permittivity_at_633_nm": {"ε1": -10, "ε2": 16}, "interband_ε2": {"0.5 eV": 87, "0.75 eV": 55, "1 eV": 41, "1.25 eV": 30, "1.5 eV": 24, "2 eV": 15, "3 eV": 5.9, "5 eV": 2.0}, "plasmonic_quality_−ε1/ε2_at_633_nm": 0.63, "colour_CIELAB": {"L*": 84, "a*": 0, "b*": 2, "C*": 2}, "sunlight_absorbed_by_an_opaque_piece_percent": 34, "daylight_through_a_10_nm_film_percent": 31, "width_of_hyperbolic_range_eV": 0.0, "absorption_of_a_small_sphere_in_water_um2_per_um3": {"400 to 700 nm": 25, "700 to 1350 nm": 5.0}, "mean_interband_ε2_from_800_to_2500_nm": 44}, "structure": {"cell": {"a": 3.925, "c": 9.953}, "sites": [["Sr", "1a", 0, 0, 0], ["La", "1a", 0, 0, 0.4417], ["La", "1b", 0.5, 0.5, 0.6808], ["Mg", "1b", 0.5, 0.5, 0.235]], "relaxed_in": "r²SCAN", "starting_structure": "a calculated one from the Alexandria database"}, "ground_state": {"method": "r²SCAN", "program": "dft", "energy_above_hull_meV_per_atom": 72, "magnetic_order": "ferromagnetic", "kind_of_order_is_decided_in_this_method": false}, "notes_on_the_results": {"notes": ["The mean ε₁ first rises through zero at 0.23 eV, but with an ε₂ of 149 that is too damped to count as a plasmon. The lowest zero that is sharp, or has little loss, is the plasmon at 9.37 eV.", "The mean ε₂ of the transitions between bands is already over 1 at 0.3 eV, the lowest energy that is looked at, so no onset is given. A clear window, in which it stays under 1 just above the plasmon, is looked for only where the plasmon lies under 5 eV.", "At 633 nm, depending on the polarisation, it reflects 66% across c and 62% along c, a contrast of 4 points.", "Between 0.5 and 5 eV, a small sphere of it in water absorbs with its most prominent peak at 4.74 eV, where its cross-section for each volume is 188 μm² per μm³ and ε is −2.7 + 2.3i for the polarisation that absorbs most. The sphere's plasmon needs ε₁ near −3.5 and a small ε₂.", "From 0.37 eV to 0.45 eV, ε₁ is negative for one polarisation and positive for another. But to count as hyperbolic it has to be larger in size than ε₂ in both, and no such range is 0.05 eV wide. Within that stretch it comes nearest at 0.40 eV, where ε is −7.3 + 129i across c and 4.8 + 98i along c.", "The remaining notes are on the crystal's structure and ground state.", "The magnetic order is undecided, since a rougher run with opposed spins, which are slight within the atomic spheres, ended near or below parallel spins and wasn't followed up."]}, "run_times": {"this_property": ["r²SCAN single point with independent-particle optics (4 atoms, 1,568 k-points, 784-point k-mesh for the optics, 93 bands, k·p interpolation between the k-points, spin-polarised): 4.0 min on 4 vCPUs (AMD EPYC)."]}}